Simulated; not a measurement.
{"formula": "ZnIn2SnSb4", "space_group": "I-42m", "property": "surface energy and band edges", "of": {"face": "(1 1 0)", "terminations": ["ZnSnSb2, with Sb at 2.15 Å beneath it as cut", "Sb, with 2 In at 0.11 Å beneath it as cut"]}, "method": {"name": "r²SCAN+rVV10 on a slab, with HSE06 for the band edges that are marked so", "program": "dft", "known_error": "In our tests on ten faces, ionisation energies were on average 0.4 eV off in HSE06 and 0.8 in r²SCAN, and up to 1.1 and 1.7 too low (MgO), and seven faces' affinities 0.3 and 0.4 eV off on average, and up to 0.9 and 1.2; the surface energy is untested."}, "notes": ["The cut breaks 3.4 In–Sb (2.81 Å), 1.7 Sn–Sb (2.83 Å) and 1.7 Zn–Sb (2.64 Å) bonds per nm², for the two new faces together.", "The slab's two sides differ, so its energy and stress are their means, and any pair of numbers is in the order of the terminations.", "The slab is bare and stoichiometric. A learned potential (PET-OMat) chose its cut and starting positions, from which r²SCAN+rVV10 relaxed it, with its middle held. A reconstruction may have been missed.", "The remaining notes are on the crystal's structure and ground state.", "With spin–orbit coupling a gap in r²SCAN+rVV10 is usually too narrow, so it needn't be nearer the real one than the gap without."], "caution": "Some of these results are doubtful; see the notes after them.", "structure": {"cell": {"a": 6.397, "c": 12.844}, "sites": [["Zn", "2a", 0, 0, 0], ["In", "4d", 0, 0.5, 0.25], ["Sn", "2b", 0, 0, 0.5], ["Sb", "8i", 0.2374, 0.2374, 0.12]], "relaxed_in": "r²SCAN+rVV10", "starting_structure": "a calculated one, made by putting other elements into a structure from the Materials Project or the Crystallography Open Database and relaxing it with the learned potential PET-OMat", "slab": {"atoms": 40, "thickness_A": 22.6, "surface_cell": {"a": 7.86, "b": 7.86, "gamma": 109.7}}}, "values": {"mean_surface_energy_J_per_m2": 0.6, "ionisation_energy_eV": [4.74, 4.61], "electron_affinity_eV": [4.62, 4.5], "ionisation_energy_hse06_eV": [4.84, 4.74], "electron_affinity_hse06_eV": [4.44, 4.33], "mean_tensile_surface_stress_averaged_over_directions_N_per_m": 0.4, "outer_atoms_move_out_from_slab_middle_A": [{"Zn": -0.54, "Sn": -0.53, "Sb": 0.31}, {"Sb": 0.08}]}, "ground_state": {"method": "r²SCAN+rVV10", "program": "dft", "energy_above_hull_meV_per_atom": 5, "magnetic_order": "none"}, "notes_on_the_results": {"notes": ["The values leave out spin–orbit coupling, which takes the crystal's gap from 0.11 to 0.00 eV, and can move both band edges. If it inverts the bands, the real face may have states that cross the gap.", "The remaining notes are on the crystal's structure and ground state.", "In r²SCAN+rVV10, a gap as narrow as this crystal's is often half the real one, or less."]}, "run_times": {"this_property": ["The learned potential PET-OMat, first guess at the structure, which DFT may not use (8 atoms): 11 s on 4 vCPUs (AMD EPYC).", "The learned potential PET-OMat, screening and relaxations of candidate slabs, 3 runs (at most 128 atoms): from 56 s (1 face) to 4.3 min (13 faces) on 16 vCPUs, summing to 6.4 min.", "r²SCAN+rVV10 single point, 23 runs: from 15 s (24 atoms, 9 k-points, cell with vacuum) to 4.0 min (48 atoms, 45 k-points, cell with vacuum) on 16 vCPUs (AMD EPYC), summing to 22 min.", "r²SCAN+rVV10 single point, 6 runs: from 16 s (8 atoms, 150 k-points) to 44 s (16 atoms, 60 k-points) on 4 vCPUs, summing to 2.6 min.", "r²SCAN+rVV10 relaxation in a fixed cell, 8 runs (cell with vacuum): from 17 s (16 atoms, 16 k-points, 5 steps) to 3.2 min (64 atoms, 8 k-points, 8 steps) on 16 vCPUs (AMD EPYC), summing to 9.9 min.", "r²SCAN+rVV10 single point with band energies, 4 runs (cell with vacuum): from 27 s (24 atoms, 25 k-points, bands at 16 k-points) to 2.9 min (64 atoms, 10 k-points, bands at 14 k-points) on 16 vCPUs (AMD EPYC), summing to 6.7 min.", "r²SCAN+rVV10 single point with band energies (8 atoms, 75 k-points, bands at 1 k-point): 10 s on 4 vCPUs (AMD EPYC).", "HSE06 single point with band energies, 2 runs (8 atoms, 75 k-points): 35 s (bands at 3 k-points) and 43 s (bands at 1 k-point) on 16 vCPUs.", "HSE06 single point, 3 runs (cell with vacuum): from 3.4 min (16 atoms, 9 k-points) to 32 min (32 atoms, 6 k-points) on 16 vCPUs (AMD EPYC), summing to 44 min.", "HSE06 single point (48 atoms, 6 k-points, cell with vacuum): 2.8 h on 32 vCPUs (AMD EPYC).", "Together these used 115 vCPU-hours.", "These runs were for 6 cuts of its faces together."]}}